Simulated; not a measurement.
{"formula": "Cs3IrBr7", "space_group": "P4/mbm", "property": "magnetic ground state among collinear orders", "method": {"name": "r²SCAN+rVV10", "program": "The DFT code, and the DFT code for spin–orbit coupling, in r²SCAN's locally collinear form", "known_error": "On insulators without a U in our tests, it told rightly whether a magnet has a net moment or is an antiferromagnet in 124 of 135, missed measured ordered moments by 0.4 μB on average, and gave an order to 9 of 22 that really have none. Its competing phases and elements may have used any of our builds. Put on one zero, their energies agreed within 0.13 meV per atom in nine of ten, but about one magnetic run in fifty ended in another state."}, "notes": ["The moments are spins alone, and a site's is that within a sphere whose radius is about 0.4 of its atom's shortest bond. That holds only a third to three quarters of a 4d or 5d ion's spin.", "A label such as Br3 counts that element's sites, in the structure's order.", "The values with spin–orbit coupling rest on a further run, with no atom moved and the spins started along c. All the others leave it out.", "The ground state's two gaps alone don't show whether spin–orbit coupling has inverted the bands.", "Without a U, the gap in r²SCAN+rVV10 of a compound with moments on an open d shell can be several times too narrow.", "The magnetic orders were compared without spin–orbit coupling, which is strong on Ir, and can change which is lowest."], "caution": "Some of these results are doubtful; see the notes after them.", "structure": {"cell": {"a": 10.367, "c": 7.361}, "sites": [["Cs", "2a", 0, 0, 0], ["Cs", "4h", 0.1776, 0.6776, 0.5], ["Ir", "2d", 0, 0.5, 0], ["Br", "2b", 0, 0, 0.5], ["Br", "4g", 0.1708, 0.6708, 0], ["Br", "8k", 0.3813, 0.8813, 0.2364]], "relaxed_in": "r²SCAN+rVV10", "starting_structure": "a calculated one from the Alexandria database"}, "values": {"magnetic_order": "antiferromagnetic", "kind_of_order_is_decided_in_this_method": true, "net_moment_μB_per_formula_unit": 0.0, "site_moments_μB": {"Ir": [0.53, -0.53], "Br3": [0.05, -0.05]}, "with_spin_orbit": {"sizes_of_spin_moments_μB": {"Ir": 0.11}}, "without_it_on_the_same_k_points": {"sizes_of_spin_moments_μB": {"Ir": 0.53}}, "list_of_orders": [{"order": "the ground state's order (spins opposed in half of the Ir–Ir pairs at 7.33 Å and all at 7.37 Å)", "energy_meV_per_magnetic_atom": -7.0}, {"order": "spins opposed in none of the Ir–Ir pairs at 7.33 Å and all at 7.37 Å", "energy_meV_per_magnetic_atom": -6.9}, {"order": "spins opposed in all of the Ir–Ir pairs at 7.33 Å and all at 7.37 Å", "energy_meV_per_magnetic_atom": -5.3}, {"order": "parallel spins", "energy_meV_per_magnetic_atom": 0}]}, "ground_state": {"method": "r²SCAN+rVV10", "program": "The DFT code, and the DFT code for spin–orbit coupling, in r²SCAN's locally collinear form", "energy_above_hull_meV_per_atom": 45}, "notes_on_the_results": {"notes": ["By their coarse meshes of k-points, the list's energies can be several meV off.", "Spins are opposed in half of the Ir–Ir pairs at 7.33 Å and in all at 7.36 Å. The spins form (101) layers 3.0 Å apart, two up and two down. With its spins parallel, the net moment is 1.00 μB per formula unit, which counts the spin outside the spheres too.", "This is the lowest state found from seven collinear starts. The list's distances and energies, per Ir, are from rougher runs with fewer k-points, on the structure relaxed from parallel spins. With the two compared states relaxed and with the full k-points, this state lies 9.7 meV per Ir below parallel spins. The list leaves out further states, from +1.5 up.", "The two runs' gaps are 0.41 eV with the coupling and 0.24 eV without it. The gap with the coupling is given as it stands, so its difference from the ground state's own gap includes the change of PAW data.", "With spin–orbit coupling, Ir's spin density can point many ways within each atom, and r²SCAN has no unique form for that. The run with it takes the locally collinear form, which follows the spin's direction at each point. The gap and Ir's spin can depend strongly on that choice, and on the code. The projected form, which is the DFT code's default and takes only the spin along one axis, tends to give narrower gaps, and the multicollinear form wider ones. None is known to be the most accurate.", "The integral of the spin density's size, whatever its direction, is 1.04 μB per formula unit with the coupling and 1.04 without it."]}}